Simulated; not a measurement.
{"formula": "Rb2GaAs2", "space_group": "P2_1/c", "property": "Bader charges", "method": {"name": "r²SCAN+rVV10, with Bader's analysis of the density", "program": "our DFT code", "known_error": "In our tests on over 100 crystals, our DFT code's and VASP's mean charges of an element differed by 0.01 e in the median, and by about 0.3 e at most, in perchlorates, where our DFT code's match a calculation with all the electrons."}, "notes": ["Sites are numbered by element in the order of the structure's list, and are given only where an element's atoms differ by 0.05 e or more.", "A Bader charge is not an oxidation state: in a salt it's usually smaller, and in an alloy it also counts how the atoms share the space.", "Our own script averages the atoms' charges, and gives any maximum of the density on a bond between two like atoms of a non-metal or metalloid to those atoms.", "The remaining notes are on the crystal's structure and ground state.", "The gap in r²SCAN+rVV10 is typically 20 to 30% too narrow, by our tests."], "values": {"mean_charges_e": {"Rb": 0.76, "Ga": 0.43, "As": -0.98}, "charges_of_unlike_sites_e": {"As1": -0.86, "As2": -0.85, "As3": -1.13, "As4": -1.08}, "mean_basin_volumes_Å3": {"Rb": 30.4, "Ga": 22.4, "As": 41.5}}, "structure": {"cell": {"a": 8.946, "b": 14.69, "c": 11.629, "beta": 118.32}, "sites": [["Rb", "4e", 0.0005, 0.1139, 0.4322], ["Rb", "4e", 0.0817, 0.1349, 0.9049], ["Rb", "4e", 0.2837, 0.6098, 0.4728], ["Rb", "4e", 0.475, 0.6282, 0.9613], ["Ga", "4e", 0.3626, 0.2136, 0.7466], ["Ga", "4e", 0.4995, 0.5607, 0.2586], ["As", "4e", 0.1281, 0.1954, 0.2149], ["As", "4e", 0.2253, 0.0388, 0.2211], ["As", "4e", 0.3005, 0.0536, 0.7456], ["As", "4e", 0.3864, 0.7126, 0.2264]], "relaxed_in": "r²SCAN+rVV10", "starting_structure": "a measured one from the Crystallography Open Database"}, "ground_state": {"method": "r²SCAN+rVV10", "program": "our DFT code", "energy_above_hull_meV_per_atom": 0, "magnetic_order": "none"}, "run_times": {"this_property": ["Our DFT code, r²SCAN+rVV10 single point with Bader charges (40 atoms, 40 k-points): 68 s on 16 vCPUs (AMD EPYC)."]}}